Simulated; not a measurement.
{"formula": "Ru2GaP", "space_group": "P4/mmm", "property": "electric field gradients and quadrupole couplings", "method": {"name": "r²SCAN", "program": "dft", "known_error": "In our tests on 74 crystals, 83 quadrupole couplings of various elements lay typically 10% from the measured ones, and within 25% four times in five, though small ones can be far off."}, "notes": ["The gradients are for atoms at rest. Vzz is the tensor's principal value of largest size. A coupling is the size of eQVzz/h, for the isotope's tabulated quadrupole moment Q (Stone, IAEA, INDC(NDS)-0833, 2021)."], "caution": "Some of these results are doubtful; see the notes after them.", "structure": {"cell": {"a": 2.927, "c": 6.013}, "sites": [["Ru", "2g", 0, 0, 0.2678], ["Ga", "1c", 0.5, 0.5, 0], ["P", "1d", 0.5, 0.5, 0.5]], "relaxed_in": "r²SCAN", "starting_structure": "a calculated one from the Alexandria database"}, "values": {"sites": {"Ru": {"Vzz_1e21_V_per_m2": 1.29, "asymmetry": 0.0, "isotope": "101Ru", "quadrupole_coupling_size_MHz": 14.3, "highest_NQR_line_MHz": 4.3}, "Ga": {"Vzz_1e21_V_per_m2": 0.8, "asymmetry": 0.0, "Vzz_axis": "along c", "isotope": "69Ga", "quadrupole_coupling_size_MHz": 3.3, "highest_NQR_line_MHz": 1.65}, "P": {"Vzz_1e21_V_per_m2": 0.12, "asymmetry": 0.0}}}, "ground_state": {"method": "r²SCAN", "program": "dft", "energy_above_hull_meV_per_atom": 117, "magnetic_order": "none"}, "notes_on_the_results": {"notes": ["By Löwdin's projections, Ga's p orbital along the axis of Vzz holds 0.72 electrons, and the two across it 0.74 each on average. These counts move charge from anions to cations, so they compare only between sites with like neighbours, and to about 0.03 electron. In our tests an imbalance of under 0.2 electron followed the gradient poorly.", "At Ru and P, a coarser mesh of k-points may change the gradient by up to a quarter, or by 0.04 × 10²¹ V/m² where it is small."]}, "run_times": {"this_property": ["r²SCAN single point with electric field gradients (4 atoms, 18,772 k-points): 19 s on 16 vCPUs (Intel Xeon).", "r²SCAN single point with electric field gradients (4 atoms, 7,744 k-points): 22 s on 4 vCPUs (Intel Xeon).", "r²SCAN single point (4 atoms, 4,046 k-points): 15 s on 4 vCPUs (Intel Xeon).", "Together these used 7.5 vCPU-minutes."]}}